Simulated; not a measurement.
{"formula": "La2Ni4Ge3Si", "space_group": "P-4m2", "property": "optical response and colour of a metal", "method": {"name": "r²SCAN", "program": "dft", "known_error": "In our tests on 21 metals, its reflectance near 633 nm missed the measured one by 4 percentage points in the median, but by 19 to 28 in copper, TiN and AuAl₂, and in an earlier test by 38 in VN."}, "notes": ["The spectrum is that of independent particles, without local fields or spin–orbit coupling. The free electrons' damping isn't calculated, but taken as 0.1 eV. The transitions between bands are smeared by 0.1 eV, and their lifetimes, which would smooth peaks and dips, are left out.", "A reflectance is a flat surface's at normal incidence, and the colour is that of its mirror reflection in daylight. They and ε are means over polarisations. The film is free-standing and has that mean ε, and the sunlight is AM1.5G. The sphere is far smaller than the wavelength, and a value for a range is a mean over photon energy.", "r²SCAN misplaces the f levels of La, so the transitions from or to them are unreliable.", "The lowest plasmon is taken as the first energy at which ε₁ rises through zero with an ε₂ under 2, or under 5 if that zero is sharp. The strongest peak of energy loss can lie far higher. Over 8 eV ε₁ often grazes zero, so the plasmon can be many eV wide, and another zero could have counted. Its energy hasn't been tested against measurement."], "structure": {"cell": {"a": 4.151, "c": 9.759}, "sites": [["La", "2g", 0, 0.5, 0.2519], ["Ni", "1a", 0, 0, 0], ["Ni", "1b", 0.5, 0.5, 0], ["Ni", "2g", 0, 0.5, 0.6186], ["Ge", "1c", 0.5, 0.5, 0.5], ["Ge", "2g", 0, 0.5, 0.874], ["Si", "1d", 0, 0, 0.5]], "relaxed_in": "r²SCAN", "starting_structure": "a calculated one from the Alexandria database"}, "values": {"unscreened_plasma_energy_of_free_electrons_eV": 4.24, "least_unscreened_plasma_energy_over_polarisations_eV": 3.03, "polarisation_of_plasmon_and_onset": "across c", "lowest_plasmon_eV": 15.34, "interband_onset_eV": null, "reflectance_percent": {"450 nm": 39, "550 nm": 47, "633 nm": 44, "650 nm": 46}, "permittivity_at_633_nm": {"ε1": 0.45, "ε2": 12}, "interband_ε2": {"0.5 eV": 66, "0.75 eV": 37, "1 eV": 26, "1.25 eV": 20, "1.5 eV": 14, "2 eV": 12, "3 eV": 11, "5 eV": 9.0}, "colour_CIELAB": {"L*": 73, "a*": -3, "b*": 6, "C*": 7}, "sunlight_absorbed_by_an_opaque_piece_percent": 44, "daylight_through_a_10_nm_film_percent": 34, "width_of_hyperbolic_range_eV": 0.0, "absorption_of_a_small_sphere_in_water_um2_per_um3": {"400 to 700 nm": 19, "700 to 1350 nm": 7.8}, "mean_interband_ε2_from_800_to_2500_nm": 29}, "ground_state": {"method": "r²SCAN", "program": "dft", "energy_above_hull_meV_per_atom": 18, "magnetic_order": "none"}, "notes_on_the_results": {"notes": ["The free electrons' plasma energy is 4.24 eV (4.7 across c and 3.0 along c). The plasmon is given for light polarised across c, where the crystal conducts best. That polarisation's ε₁ first rises through zero at 1.94 eV, but with an ε₂ of 14 that is too damped to count as a plasmon. The lowest zero that is sharp, or has little loss, is the plasmon at 15.34 eV.", "Up to 8 eV, the mean ε₂ of the transitions between bands has a local peak of 12 at 4.6 eV. For light polarised across c, the ε₂ of the transitions between bands is already over 1 at 0.3 eV, the lowest energy that is looked at, so no onset is given. A clear window, in which it stays under 1 just above the plasmon, is looked for only where the plasmon lies under 5 eV.", "At 633 nm, by axis, ε is 0.23 + 15i across c and 0.90 + 8.2i along c. Depending on the polarisation, it reflects 48% across c and 37% along c, a contrast of 11 points.", "The absorption of a small sphere of it in water has no strong, clear peak between 0.5 and 5 eV, but rises to 53 μm² per μm³ by 5 eV. The sphere's plasmon needs ε₁ near −3.5 and a small ε₂.", "From 2.16 eV to 2.63 eV, ε₁ is negative for one polarisation and positive for another, and that is the widest of several such stretches. But to count as hyperbolic it has to be larger in size than ε₂ in both, and no such range is 0.05 eV wide. Within that stretch it comes nearest at 2.36 eV, where ε is −2.6 + 13i across c and 3.5 + 9.5i along c."]}, "run_times": {"this_property": ["r²SCAN single point with independent-particle optics (10 atoms, 384 k-points, 192-point k-mesh for the optics, 168 bands, k·p interpolation between the k-points): 2.7 min on 4 vCPUs (AMD EPYC)."]}}